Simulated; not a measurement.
{"formula": "LaNiCuGa", "space_group": "R3m", "property": "relaxed structure and formation energy", "method": {"name": "r²SCAN", "program": "dft", "known_error": "On alloys and other crystals with few anions or none in our tests, it missed measured formation enthalpies by 0.05 eV per atom and volumes by 1.5% on average. Its competing phases and elements may have used any of our builds. Put on one zero, their energies agreed within 0.13 meV per atom in nine of ten, but about one magnetic run in fifty ended in another state."}, "notes": ["A learned potential took the relaxation's first steps, and DFT finished it. No distortion of lower symmetry was looked for, except any that an order of spins or orbitals brings, so the crystal may be unstable against one.", "The hull is built from a list of measured and predicted phases of these elements, in the same method. Most of those were relaxed by a learned potential and then loosely by DFT, which in a few left the potential's cell as it was.", "In our tests the cohesive energies of 22 transition metals missed by 0.4 eV per atom on average, and a compound carries its elements' errors in proportion.", "The states at the Fermi level are averaged over about 0.1 eV.", "The formation energy is relative to double hcp La, ferromagnetic fcc Ni, fcc Cu and α-Ga.", "Our list of phases has no other structure of this formula, so none was compared."], "values": {"formation_energy_eV_per_atom": -0.426, "energy_above_hull_meV_per_atom": 42, "cohesive_energy_eV_per_atom": 4.26, "band_gap_eV": 0.0, "states_at_fermi_level_per_eV_per_atom": 0.66, "unenhanced_sommerfeld_coefficient_mJ_per_K2_per_mol_of_atoms": 1.57, "density_g_per_cm3": 7.26, "volume_Å3_per_atom": 18.92, "magnetic_order": "none", "dimensions_of_bonding": 3, "is_polar": true, "nearest_neighbours_Å": {"Ni–Ga": 2.44, "Cu–Ga": 2.51, "La–Ni": 2.81}, "neighbours": {"La": "4 Ni (1 at 2.81 and 3 at 3.22 Å), 4 Cu (1 at 2.89 and 3 at 3.16 Å) and 6 Ga (3 at 3.33 and 3 at 3.59 Å)", "Ni": "3 Ga at 2.44 Å, 3 Cu at 2.56 Å and 4 La (1 at 2.81 and 3 at 3.22 Å)", "Cu": "3 Ga at 2.51 Å, 3 Ni at 2.56 Å and 4 La (1 at 2.89 and 3 at 3.16 Å)", "Ga": "3 Ni at 2.44 Å, 3 Cu at 2.51 Å and 6 La (3 at 3.33 and 3 at 3.59 Å) [distorted icosahedron]"}, "lowest_mixture_of_other_formulas": [{"formula": "LaNiGa", "space_group": "P2_1/c", "share_of_atoms": 0.625, "formation_energy_eV_per_atom": -0.615, "structure_is_from": "the Materials Project"}, {"formula": "LaNiCu12", "space_group": "Fm-3c", "share_of_atoms": 0.292, "formation_energy_eV_per_atom": -0.094, "structure_is_by_analogy": true}, {"formula": "LaNiGa2", "space_group": "Cmmm", "share_of_atoms": 0.083, "formation_energy_eV_per_atom": -0.672, "structure_is_from": "the Materials Project"}], "energy_above_that_mixture_meV_per_atom": 42}, "structure": {"cell": {"a": 4.219, "c": 14.728}, "sites": [["La", "3a", 0, 0, 0], ["Ni", "3a", 0, 0, 0.1905], ["Cu", "3a", 0, 0, 0.8035], ["Ga", "3a", 0, 0, 0.5126]], "relaxed_in": "r²SCAN", "before_relaxation": {"source": "a calculated one from the Alexandria database", "space_group": "R3m", "cell": {"a": 4.267, "c": 14.615}, "sites": [["La", "3a", 0, 0, 0], ["Ni", "3a", 0, 0, 0.1933], ["Cu", "3a", 0, 0, 0.8013], ["Ga", "3a", 0, 0, 0.5121]]}}, "notes_on_the_results": {"notes": ["No lower state came from starting with parallel or opposed spins."]}, "run_times": {"relaxation_and_ground_state": ["The learned potential PET-OMat, first guess at the structure, which DFT may not use (4 atoms): 7 s on 4 vCPUs (Intel Xeon).", "r²SCAN single point, 7 runs: from 8 s (4 atoms, 500 k-points, light settings) to 35 s (8 atoms, 392 k-points, spin-polarised, light settings) on 4 vCPUs (AMD EPYC), summing to 1.9 min.", "r²SCAN single point, 2 runs (8 atoms, spin-polarised, light settings): 19 s (392 k-points) and 20 s (250 k-points) on 16 vCPUs (AMD EPYC).", "r²SCAN relaxation (4 atoms, 675 k-points, 6 steps): 21 s on 4 vCPUs (AMD EPYC).", "r²SCAN relaxation (4 atoms, 3,125 k-points, 6 steps): 20 s on 16 vCPUs (AMD EPYC).", "r²SCAN single point with band energies (4 atoms, 675 k-points, bands at 317 k-points): 20 s on 4 vCPUs (AMD EPYC).", "Together these used 27 vCPU-minutes."]}}